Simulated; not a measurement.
{"molecule": "Cr(CO)4(NMe3)", "what": "How tetracarbonyl(trimethylamine)chromium ionises, takes up an electron and breaks into ions, in the gas", "formula": "C7H9CrNO4", "ligands": {"CO": "carbonyl", "NMe3": "trimethylamine"}, "about": "Each species is calculated as one molecule in vacuum, in its lowest form found. Molecules are chosen to fill series, and some have never been made.", "series": ["The ions of M(CO)4(NMe3), in the gas", "The ions of Cr(CO)4L (L neutral), in the gas", "Ions by the loss of CO from M(CO)4(NMe3), in the gas", "Ions by the loss of CO from Cr(CO)4L (L neutral), in the gas", "Ions by the loss of NMe3 from M(CO)4(NMe3), in the gas", "Ions by the loss of L from Cr(CO)4L (L neutral), in the gas"], "method": {"program": "PySCF 2.15.1, with density fitting. Our own code converges most of its orbitals, by direct minimisation, moves the atoms, and does some of its sums in a faster order.", "structures": "Relaxed in ωB97X-D3(BJ) and def2-TZVP (def2-SVP on C and H past 12 atoms), with core potentials beyond Kr, and with diffuse s and p functions for an anion. Differences of its forces gave the harmonic vibrations. Hirshfeld's charges and spins rest on spherical, spin-restricted Hartree–Fock atoms in their ground configurations, with fractional fillings.", "search": "A neutral's shapes, conformers and spins were searched with the learned potential OrbMol-v2, and then with DFT. Each ion was relaxed in its likely spins, first in def2-SVP, from the neutral's structure, from forms that the potential proposed and, with up to 8 atoms, from stretched and bent ones. It's the lowest form that any start reached, even if its bonds changed. Other isomers weren't searched for, and may lie lower. For Cr(CO)3(NMe3)⁻, a low form with other bonds that the search had passed over was then tried in ωB97M-V. Whatever its spin, such a further form is given only if, with the shared terms, it's over 0.05 eV below the first in ωB97M-V, and below it in another functional too.", "energies": "Differences of single points on those structures, with all electrons and scalar relativity (X2C), in x2c-TZVPPall with diffuse s, p and d functions (on H, x2c-TZVPall with a diffuse s). Each electronic state is the lowest found in ωB97X-D3(BJ), and the other methods start from it. Open shells are unrestricted, and so is a singlet where that was found to lower it. The main method is ωB97M-V, whose VV10 term is added after convergence, and B2GP-PLYP is a double hybrid. Each species has the spin that is lowest in ωB97M-V, unless all three other functionals put another lower. PBE0, and r²SCAN more so, tend to spread a hole or an extra electron too widely, which makes such ions too stable. An anion counts only if it holds its electron, in ωB97M-V and at its own structure, since the energy of one that doesn't depends on the basis.", "shared_terms": "Every method's value includes the same spin–orbit shift, from two-component X2C with Boettger's screening, in a split-valence basis, with 30% exact and 70% non-collinear Slater exchange, whose spin part is scaled where a transition metal's spin would otherwise change. In tests that scaling itself lowered a state by up to 0.14 eV (2% of an ionisation energy), and which states had it isn't recorded. The shift can also miss much of a degenerate level's lowering, which matters most in small radicals of heavy metals. Adiabatic values and thresholds are for 0 K, with the same unscaled zero-point energies. Vertical ones have none. An affinity is positive where the anion lies below the neutral.", "neutrals_whose_search_was_refined_in_PBE0-D3(BJ)_in_dft": ["Cr(CO)4(NMe3)", "CO", "Cr(CO)4", "NMe3"]}, "checks_against_measurements": ["On 24 measured vertical ionisation energies of transition metals' compounds (d⁰ and d¹⁰ halides and oxides, metallocenes and two carbonyls), ωB97M-V is off by a mean of 0.22 eV (2.3%), which passes the limit of 5% that was set beforehand, as do its trends. It had no case like this one, so this counts as unchecked.", "On 23 measured adiabatic ionisation energies of transition metals' compounds (small oxides, carbonyls, Cp compounds and three monofluorides), ωB97M-V is off by a mean of 0.22 eV (2.9%), which passes the limit of 5% that was set beforehand, as do its trends. It had no case like this one, so this counts as unchecked.", "On 36 measured adiabatic electron affinities of transition metals' compounds (mostly oxides and carbonyls, with only two halides), ωB97M-V is off by a mean of 0.20 eV (9.8%), which passes the limit of 12% that was set beforehand, as do its trends. It had no case like this one, so this counts as unchecked.", "On 14 measured vertical detachment energies (two thirds of them of metal halides' closed-shell anions), ωB97M-V is off by a mean of 0.13 eV (2.7%), but that is too few to judge. It gave no value for 1 more. Its mean signed error is -2.0%, and its largest is 0.22 eV. Its differences between related molecules are 17% off, and 5 of the 5 that are clearly not zero have the right sign. The other methods' mean errors are PBE0-D3(BJ) 11.1% on 14, r²SCAN-D4 15.0% on 14, B2GP-PLYP-D3(BJ) 5.4% on 14, CCSD(T) 1.2% on 14.", "On 16 measured thresholds of dissociative ionisation (of halomethanes, three hydrides and three carbonyls), ωB97M-V is off by a mean of 0.25 eV (2.1%), which passes the limit of 3% that was set beforehand, as do its trends. It had no case like this one, so this counts as unchecked.", "Vertical affinities and the other thresholds have no check of their own."], "check_of_the_search": "120 of these molecules, of up to 25 atoms, were drawn at random and calculated again from other starts, with twice the search. Of 63 main-group ones, 59 kept their ionisation energies and adiabatic affinity within 0.05 eV (about 0.5% of an ionisation energy), and in 1 a value changed by over 0.2 eV or only one search found the ion. Of 57 with a transition metal, 54 kept their ionisation energies and adiabatic affinity within 0.05 eV (about 0.5% of an ionisation energy), and in none a value changed by over 0.2 eV or only one search found the ion.", "check_in_a_second_code": "Psi4 1.11 repeated ωB97M-V's single points for 56 small molecules drawn at random, from its own first guess and with no search for the electronic state. Of 99 adiabatic ionisation energies and affinities, 88 agree within 0.02 eV (about 0.2% of an ionisation energy, or 1% of an affinity), and 9 differ by over 0.1 eV. In 8 of those Psi4's total energies are the higher, as they would be if it stopped in a higher state. The median difference is 0.3 meV. ", "doubts": ["Some of these results are doubtful; see the notes after them."], "ionisation": {"vertical_ionisation_energy": {"eV": {"ωB97M-V": 6.99, "PBE0-D3(BJ)": 7.2, "r²SCAN-D4": 7.41, "B2GP-PLYP-D3(BJ)": 8.2}, "agreement": "They agree on its sign, and span 1.21 eV (17% of ωB97M-V's).", "of_which_eV": {"spin–orbit": 0.0}}, "adiabatic_ionisation_energy": {"eV": {"ωB97M-V": 6.32, "PBE0-D3(BJ)": 6.74, "r²SCAN-D4": 7.29, "B2GP-PLYP-D3(BJ)": 8.31}, "agreement": "They agree on its sign, and span 1.99 eV (31% of ωB97M-V's).", "of_which_eV": {"zero-point": -0.06, "spin–orbit": 0.0}}, "the_ion's_relaxation_from_the_neutral's_structure_in_ωB97M-V_eV": -0.61, "the_orbital_that_is_emptied_in_ωB97M-V": {"percent_on": {"Cr 3d": 68, "O 2p": 16, "C 2p": 12}, "rms_radius_Å": 1.6, "without_that_electron_it_is_a": "doublet"}}, "attachment": {"vertical_electron_affinity": {"eV": {"ωB97M-V": 0.65, "PBE0-D3(BJ)": 0.9, "r²SCAN-D4": 1.01, "B2GP-PLYP-D3(BJ)": 0.76}, "agreement": "They agree on its sign, and span 0.36 eV (55% of ωB97M-V's).", "of_which_eV": {"spin–orbit": 0.0}}, "adiabatic_electron_affinity": {"eV": {"ωB97M-V": 0.98, "PBE0-D3(BJ)": 1.23, "r²SCAN-D4": 1.42, "B2GP-PLYP-D3(BJ)": 0.82}, "agreement": "They agree on its sign, and span 0.60 eV (61% of ωB97M-V's).", "of_which_eV": {"zero-point": 0.04, "spin–orbit": 0.0}}, "anion's_vertical_detachment_energy": {"eV": {"ωB97M-V": 1.4, "PBE0-D3(BJ)": 1.62, "r²SCAN-D4": 1.73, "B2GP-PLYP-D3(BJ)": 1.22}, "agreement": "They agree on its sign, and span 0.51 eV (36% of ωB97M-V's).", "of_which_eV": {"spin–orbit": 0.0}}, "the_ion's_relaxation_from_the_neutral's_structure_in_ωB97M-V_eV": -0.28, "the_extra_electron's_orbital_in_the_relaxed_anion_in_ωB97M-V": {"percent_on": {"Cr 3d": 40, "C 2p": 33, "O 2p": 14, "C 2s": 4, "beyond the free atoms' filled and partly filled shells": 6}, "rms_radius_Å": 1.9, "without_that_electron_it_is_a": "singlet"}}, "breaking": {"a_threshold_is": "The least energy that an electron has to bring, for two parts at rest in their lowest forms. An ion can appear later than that, since no barrier or rate of breaking is calculated, and attachment happens only at the molecule's resonances, which aren't calculated either. A negative threshold means that the step gives out energy. To break a bond into neutrals or an ion pair, an electron usually has to excite the molecule first, which can take several eV more than the energy given. Only the breaks that are listed were calculated, and another, such as one within a ligand or the loss of H2 or HX, may need less.", "breaks": [{"parts": [{"species": "Cr(CO)3(NMe3)", "name": "tricarbonyl(trimethylamine)chromium", "spins": {"Cr(CO)3(NMe3)": "singlet", "Cr(CO)3(NMe3)⁺": "sextet", "Cr(CO)3(NMe3)⁻": "doublet"}, "in_ωB97M-V_eV": {"adiabatic ionisation energy": 5.54, "adiabatic electron affinity": 0.34}}, {"species": "CO", "name": "carbon monoxide", "spins": {"CO": "singlet", "CO⁺": "doublet"}, "in_ωB97M-V_eV": {"adiabatic ionisation energy": 14.21}, "notes": ["No form of CO⁻ was found that holds its electron and lies less than 1 eV above CO, in ωB97X-D3(BJ) and without zero-point energy."]}], "thresholds": [{"bond dissociation energy at 0 K": "Cr(CO)4(NMe3) → Cr(CO)3(NMe3) + CO", "eV": {"ωB97M-V": 1.3, "PBE0-D3(BJ)": 1.52, "r²SCAN-D4": 1.64, "B2GP-PLYP-D3(BJ)": 1.57}, "agreement": "They agree on its sign, and span 0.34 eV (26% of ωB97M-V's).", "of_which_eV": {"zero-point": -0.1, "spin–orbit": 0.0}}, {"dissociative ionisation": "e⁻ + Cr(CO)4(NMe3) → Cr(CO)3(NMe3)⁺ + CO + 2 e⁻", "eV": {"ωB97M-V": 6.85, "PBE0-D3(BJ)": 7.58, "r²SCAN-D4": 8.43, "B2GP-PLYP-D3(BJ)": 8.9}, "agreement": "They agree on its sign, and span 2.05 eV (30% of ωB97M-V's).", "of_which_eV": {"zero-point": -0.23, "spin–orbit": 0.0}, "dissociation_energy_of_Cr(CO)4(NMe3)⁺_into_these_in_ωB97M-V_eV": 0.53}, {"dissociative ionisation": "e⁻ + Cr(CO)4(NMe3) → Cr(CO)3(NMe3) + CO⁺ + 2 e⁻", "eV": {"ωB97M-V": 15.52, "PBE0-D3(BJ)": 15.5, "r²SCAN-D4": 15.47, "B2GP-PLYP-D3(BJ)": 15.59}, "agreement": "They agree on its sign, and span 0.12 eV (1% of ωB97M-V's).", "of_which_eV": {"zero-point": -0.09, "spin–orbit": 0.0}, "dissociation_energy_of_Cr(CO)4(NMe3)⁺_into_these_in_ωB97M-V_eV": 9.2}, {"dissociative attachment": "e⁻ + Cr(CO)4(NMe3) → Cr(CO)3(NMe3)⁻ + CO", "eV": {"ωB97M-V": 0.97, "PBE0-D3(BJ)": 0.95, "r²SCAN-D4": 0.89, "B2GP-PLYP-D3(BJ)": 2.24}, "agreement": "They agree on its sign, and span 1.35 eV (139% of ωB97M-V's).", "of_which_eV": {"zero-point": -0.17, "spin–orbit": 0.0}, "dissociation_energy_of_Cr(CO)4(NMe3)⁻_into_these_in_ωB97M-V_eV": 1.94}, {"ion pair": "e⁻ + Cr(CO)4(NMe3) → Cr(CO)3(NMe3)⁻ + CO⁺ + e⁻", "eV": {"ωB97M-V": 15.18, "PBE0-D3(BJ)": 14.93, "r²SCAN-D4": 14.72, "B2GP-PLYP-D3(BJ)": 16.27}, "agreement": "They agree on its sign, and span 1.55 eV (10% of ωB97M-V's).", "of_which_eV": {"zero-point": -0.17, "spin–orbit": 0.0}}]}, {"parts": [{"species": "Cr(CO)4", "name": "tetracarbonylchromium", "spins": {"Cr(CO)4": "singlet", "Cr(CO)4⁺": "sextet", "Cr(CO)4⁻": "doublet"}, "in_ωB97M-V_eV": {"adiabatic ionisation energy": 6.25, "adiabatic electron affinity": 1.51}}, {"species": "NMe3", "name": "trimethylamine", "spins": {"NMe3": "singlet", "NMe3⁺": "doublet"}, "in_ωB97M-V_eV": {"adiabatic ionisation energy": 7.72}, "notes": ["No form of NMe3⁻ was found that holds its electron and lies less than 1 eV above NMe3, in ωB97X-D3(BJ) and without zero-point energy."]}], "thresholds": [{"bond dissociation energy at 0 K": "Cr(CO)4(NMe3) → Cr(CO)4 + NMe3", "eV": {"ωB97M-V": 1.42, "PBE0-D3(BJ)": 1.5, "r²SCAN-D4": 1.58, "B2GP-PLYP-D3(BJ)": 1.85}, "agreement": "They agree on its sign, and span 0.43 eV (30% of ωB97M-V's).", "of_which_eV": {"zero-point": -0.09, "spin–orbit": 0.0}}, {"dissociative ionisation": "e⁻ + Cr(CO)4(NMe3) → Cr(CO)4⁺ + NMe3 + 2 e⁻", "eV": {"ωB97M-V": 7.67, "PBE0-D3(BJ)": 8.39, "r²SCAN-D4": 9.27, "B2GP-PLYP-D3(BJ)": 9.74}, "agreement": "They agree on its sign, and span 2.07 eV (27% of ωB97M-V's).", "of_which_eV": {"zero-point": -0.24, "spin–orbit": 0.0}, "dissociation_energy_of_Cr(CO)4(NMe3)⁺_into_these_in_ωB97M-V_eV": 1.36}, {"dissociative ionisation": "e⁻ + Cr(CO)4(NMe3) → Cr(CO)4 + NMe3⁺ + 2 e⁻", "eV": {"ωB97M-V": 9.14, "PBE0-D3(BJ)": 9.06, "r²SCAN-D4": 9.04, "B2GP-PLYP-D3(BJ)": 9.55}, "agreement": "They agree on its sign, and span 0.51 eV (6% of ωB97M-V's).", "of_which_eV": {"zero-point": -0.14, "spin–orbit": 0.0}, "dissociation_energy_of_Cr(CO)4(NMe3)⁺_into_these_in_ωB97M-V_eV": 2.83}, {"dissociative attachment": "e⁻ + Cr(CO)4(NMe3) → Cr(CO)4⁻ + NMe3", "eV": {"ωB97M-V": -0.09, "PBE0-D3(BJ)": -0.32, "r²SCAN-D4": -0.44, "B2GP-PLYP-D3(BJ)": 0.11}, "agreement": "They disagree on its sign, and span 0.55 eV (611% of ωB97M-V's).", "of_which_eV": {"zero-point": -0.12, "spin–orbit": 0.0}, "dissociation_energy_of_Cr(CO)4(NMe3)⁻_into_these_in_ωB97M-V_eV": 0.89}, {"ion pair": "e⁻ + Cr(CO)4(NMe3) → Cr(CO)4⁻ + NMe3⁺ + e⁻", "eV": {"ωB97M-V": 7.63, "PBE0-D3(BJ)": 7.24, "r²SCAN-D4": 7.03, "B2GP-PLYP-D3(BJ)": 7.82}, "agreement": "They agree on its sign, and span 0.79 eV (10% of ωB97M-V's).", "of_which_eV": {"zero-point": -0.17, "spin–orbit": 0.0}}]}], "notes": ["In ωB97M-V the lowest dissociative ionisation here is e⁻ + Cr(CO)4(NMe3) → Cr(CO)3(NMe3)⁺ + CO + 2 e⁻, at 6.85 eV. It's the lowest in the other methods too.", "In ωB97M-V the lowest dissociative attachment here is e⁻ + Cr(CO)4(NMe3) → Cr(CO)4⁻ + NMe3, at -0.09 eV. It's the lowest in the other methods too."]}, "structures": [{"species": "Cr(CO)4(NMe3)", "spin": "singlet", "in_ωB97X-D3(BJ)": {"parts": [{"part": "Cr", "count": 1, "Hirshfeld_charge_e": 0.24}, {"part": "CO", "count": 2, "distances_Å": {"Cr–C": 1.897}, "Hirshfeld_charge_e": -0.1}, {"part": "CO", "count": 1, "distances_Å": {"Cr–C": 1.827}, "Hirshfeld_charge_e": -0.16}, {"part": "CO", "count": 1, "distances_Å": {"Cr–C": 1.847}, "Hirshfeld_charge_e": -0.16}, {"part": "NMe3", "count": 1, "distances_Å": {"Cr–N": 2.167}, "Hirshfeld_charge_e": 0.27}], "angles_degrees": {"C–Cr–C": [86, 88, 93, 170], "C–Cr–N": [95, 105, 162]}, "zero_point_energy_eV": 4.306, "atoms_Å": "Cr 0.000 0.000 0.000; C 1.162 -1.147 0.965; O 1.808 -1.947 1.475; C -1.375 -1.103 0.481; O -2.253 -1.774 0.815; C 0.432 -1.031 -1.470; O 0.701 -1.677 -2.387; C -1.212 0.885 -1.158; O -1.977 1.293 -1.911; C 0.344 1.124 2.852; N 0.006 1.573 1.491; C 1.103 2.383 0.938; C -1.234 2.364 1.552; H 0.395 1.982 3.548; H 1.314 0.612 2.850; H -0.423 0.420 3.203; H 2.014 1.767 0.868; H 0.828 2.737 -0.067; H 1.326 3.262 1.570; H -1.137 3.193 2.278; H -1.464 2.783 0.564; H -2.064 1.712 1.857"}}, {"species": "Cr(CO)4(NMe3)⁺", "spin": "quartet", "⟨S²⟩_in_ωB97M-V": 3.82, "spins_relaxed": ["doublet", "quartet"], "electronic_energies_of_other_low_spins_over_this_one_eV": {"doublet": {"ωB97M-V": 0.09, "PBE0-D3(BJ)": 0.05, "r²SCAN-D4": -0.19, "B2GP-PLYP-D3(BJ)": -0.44}}, "starts_relaxed": {"by the learned potential": 62, "by DFT": 6}, "in_ωB97X-D3(BJ)": {"parts": [{"part": "Cr", "count": 1, "Hirshfeld_charge_e": 0.32, "Hirshfeld_spin": 2.62}, {"part": "CO", "count": 4, "distances_Å": {"Cr–C": 2.016}, "Hirshfeld_charge_e": 0.09, "Hirshfeld_spin": 0.07}, {"part": "NMe3", "count": 1, "distances_Å": {"Cr–N": 2.196}, "Hirshfeld_charge_e": 0.33, "Hirshfeld_spin": 0.09}], "angles_degrees": {"C–Cr–C": [88, 157, 159], "C–Cr–N": [99, 101, 102]}, "zero_point_energy_eV": 4.245, "atoms_Å": "Cr 0.000 0.000 0.000; C 0.767 1.842 0.292; O 1.189 2.876 0.460; C -0.693 0.649 -1.780; O -1.082 1.013 -2.776; C -0.148 -1.882 -0.717; O -0.230 -2.933 -1.119; C 1.343 -0.699 1.333; O 2.094 -1.093 2.079; C -1.411 0.486 2.647; N -1.795 0.166 1.254; C -2.545 -1.111 1.243; C -2.671 1.243 0.740; H -0.795 -0.323 3.063; H -0.841 1.425 2.675; H -2.307 0.602 3.280; H -2.854 -1.354 0.216; H -1.910 -1.919 1.632; H -3.448 -1.039 1.873; H -3.562 1.359 1.381; H -3.006 1.002 -0.278; H -2.125 2.197 0.724"}}, {"species": "Cr(CO)4(NMe3)⁻", "spin": "doublet", "⟨S²⟩_in_ωB97M-V": 0.77, "spins_relaxed": ["doublet", "quartet"], "starts_relaxed": {"by the learned potential": 46, "by DFT": 5}, "in_ωB97X-D3(BJ)": {"parts": [{"part": "Cr", "count": 1, "Hirshfeld_charge_e": 0.14, "Hirshfeld_spin": 0.49}, {"part": "CO", "count": 2, "distances_Å": {"Cr–C": 1.868}, "Hirshfeld_charge_e": -0.31, "Hirshfeld_spin": 0.22}, {"part": "CO", "count": 1, "distances_Å": {"Cr–C": 1.808}, "Hirshfeld_charge_e": -0.33, "Hirshfeld_spin": -0.01}, {"part": "CO", "count": 1, "distances_Å": {"Cr–C": 1.817}, "Hirshfeld_charge_e": -0.3, "Hirshfeld_spin": 0.0}, {"part": "NMe3", "count": 1, "distances_Å": {"Cr–N": 2.249}, "Hirshfeld_charge_e": 0.1, "Hirshfeld_spin": 0.07}], "angles_degrees": {"C–Cr–C": [85, 92, 100, 158], "C–Cr–N": [93, 96, 172]}, "zero_point_energy_eV": 4.266, "atoms_Å": "Cr 0.000 0.000 0.000; C 1.328 -1.019 0.829; O 2.125 -1.747 1.285; C -1.478 -0.751 0.723; O -2.437 -1.247 1.184; C 0.071 -1.255 -1.312; O 0.105 -2.071 -2.151; C -0.788 1.088 -1.297; O -1.311 1.676 -2.165; C 0.343 1.138 2.845; N 0.169 1.675 1.492; C 1.337 2.477 1.120; C -1.038 2.508 1.464; H 0.406 1.956 3.594; H 1.259 0.536 2.891; H -0.506 0.485 3.088; H 2.231 1.839 1.128; H 1.202 2.860 0.099; H 1.484 3.329 1.818; H -0.975 3.327 2.211; H -1.166 2.941 0.464; H -1.915 1.883 1.679"}}], "notes_on_the_results": {"doubts": ["ωB97M-V lies 0.74 eV outside the other functionals' range for e⁻ + Cr(CO)4(NMe3) → Cr(CO)3(NMe3)⁺ + CO + 2 e⁻ (and over 0.3 eV for the adiabatic ionisation energy and 1 more threshold), so the main value is unsure. In smaller compounds of transition metals where it did so, CCSD(T) usually lay towards the others.", "The double hybrid lies 1.27 eV outside the other functionals' range for e⁻ + Cr(CO)4(NMe3) → Cr(CO)3(NMe3)⁻ + CO (and over 0.6 eV for the vertical ionisation energy, the adiabatic ionisation energy and 1 more threshold). Either side may be wrong, as where one determinant describes a species badly.", "The methods disagree on the spin of Cr(CO)4(NMe3)⁺: the doublet is lower in r²SCAN-D4 and B2GP-PLYP-D3(BJ), by up to 0.44 eV. The relaxed Cr(CO)4(NMe3)⁺ is taken as the quartet in every method.", "In the reference determinant of B2GP-PLYP-D3(BJ), Cr(CO)4(NMe3)⁺ is a mixture of spins (⟨S²⟩ is 4.08, against 3.75 for a pure quartet), which makes B2GP-PLYP-D3(BJ) less sure.", "In the reference determinant of B2GP-PLYP-D3(BJ), Cr(CO)4(NMe3)⁻ is a mixture of spins (⟨S²⟩ is 1.06, against 0.75 for a pure doublet), which makes B2GP-PLYP-D3(BJ) less sure.", "The methods disagree on the spin of Cr(CO)3(NMe3)⁺: the quartet is lower in r²SCAN-D4, by up to 0.04 eV. The relaxed Cr(CO)3(NMe3)⁺ is taken as the sextet in every method.", "The methods disagree on the spin of Cr(CO)3(NMe3)⁺: the doublet is lower in r²SCAN-D4, by up to 0.12 eV. The relaxed Cr(CO)3(NMe3)⁺ is taken as the sextet in every method.", "The methods disagree on the form of Cr(CO)3(NMe3)⁻: another is lower in B2GP-PLYP-D3(BJ), by up to 0.13 eV.", "In the reference determinant of B2GP-PLYP-D3(BJ), Cr(CO)3(NMe3)⁻ is a mixture of spins (⟨S²⟩ is 1.64, against 0.75 for a pure doublet), which makes B2GP-PLYP-D3(BJ) less sure.", "The methods disagree on the spin of Cr(CO)4⁺: the quartet is lower in PBE0-D3(BJ) and r²SCAN-D4, by up to 0.15 eV. The relaxed Cr(CO)4⁺ is taken as the sextet in every method.", "In the reference determinant of B2GP-PLYP-D3(BJ), Cr(CO)4⁻ is a mixture of spins (⟨S²⟩ is 0.96, against 0.75 for a pure doublet), which makes B2GP-PLYP-D3(BJ) less sure.", "In the reference determinant of B2GP-PLYP-D3(BJ), Cr(CO)4(NMe3)⁻ at the neutral's structure is a mixture of spins (⟨S²⟩ is 0.91, against 0.75 for a pure doublet), which makes B2GP-PLYP-D3(BJ) less sure.", "In B2GP-PLYP-D3(BJ) the adiabatic ionisation energy is above the vertical one, by up to 0.18 eV in electronic energy, which a method's own lowest structures and states couldn't give. These are single points on ωB97X-D3(BJ)'s, so at least one of the two values is poor there."]}, "run_times": ["ωB97X-D3(BJ) relaxations of a neutral species, with its vibrations, and its single points in four functionals and with spin–orbit coupling, and its ions at that structure, its Hartree–Fock orbitals and its dipole in small fields, in PySCF, 2 runs (20 to 22 atoms): 1,667 to 2,276 s each on 16 vCPUs (AMD EPYC).", "search over the ions' shapes, conformers and spins, with the learned potential OrbMol-v2, 4 runs (9 to 22 atoms): 41 to 346 s each on 4 vCPUs (AMD EPYC, Intel Xeon).", "ωB97X-D3(BJ) relaxations of a cation, with its vibrations, and its single points in four functionals and with spin–orbit coupling, in PySCF, 2 runs (20 to 22 atoms): 2,546 to 3,701 s each on 16 vCPUs (AMD EPYC, Intel Xeon).", "ωB97X-D3(BJ) relaxations of an anion, with its vibrations, and its single points in four functionals and with spin–orbit coupling, in PySCF, 2 runs (20 to 22 atoms): 3,681 to 5,840 s each on 16 vCPUs (AMD EPYC, Intel Xeon).", "search over shapes, conformers and spins, with the learned potential OrbMol-v2 (20 atoms): 135 s on 4 vCPUs (AMD EPYC).", "ωB97X-D3(BJ) relaxations of an anion, with its vibrations, and its single points in four functionals and with spin–orbit coupling, in PySCF, 2 runs (9 to 20 atoms): 2,073 to 2,830 s each on 8 vCPUs (AMD EPYC).", "ωB97X-D3(BJ) relaxations of a neutral species, with its vibrations, and its single points in four functionals and with spin–orbit coupling, and its ions at that structure, its Hartree–Fock orbitals and its dipole in small fields, in PySCF, 2 runs (2 to 13 atoms): 21 to 304 s each on 4 vCPUs (AMD EPYC).", "ωB97X-D3(BJ) relaxations of a cation, with its vibrations, and its single points in four functionals and with spin–orbit coupling, in PySCF, 2 runs (2 to 13 atoms): 26 to 242 s each on 4 vCPUs (AMD EPYC).", "ωB97X-D3(BJ) relaxations of an anion, in PySCF, 2 runs (2 to 13 atoms): 14 to 129 s each on 4 vCPUs (AMD EPYC).", "ωB97X-D3(BJ) relaxations of a neutral species, with its vibrations, and its single points in four functionals and with spin–orbit coupling, and its ions at that structure, its Hartree–Fock orbitals and its dipole in small fields, in PySCF (9 atoms): 1,621 s on 8 vCPUs (AMD EPYC).", "ωB97X-D3(BJ) relaxations of a cation, with its vibrations, and its single points in four functionals and with spin–orbit coupling, in PySCF (9 atoms): 1,890 s on 8 vCPUs (AMD EPYC)."]}